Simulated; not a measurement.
{"property": "core-level binding energies and their shifts (XPS)", "surface": "Si(100)-(2×1), with one H on each dimer atom", "species": "What this step leaves on the surface.", "step": "Ligand exchange on a hydrogen-ended face, on Si(100)-(2×1), with one H on each dimer atom: SbCl₃ binds at Si–H and loses Cl as HCl", "equation": "Si–H* + SbCl₃ → Si–SbCl₂* + HCl", "notation": "A star marks what is bound to the surface.", "molecules": ["SbCl₃, antimony trichloride", "HCl, hydrogen chloride"], "structure_from": "r²SCAN+rVV10 in our DFT code relaxed it, after a search with a learned potential. In that functional the step's energy is +0.09 eV, where a negative one is downhill. That doesn't show that the step occurs, and the product may have lower forms.", "series": ["Core levels after a step on several surfaces: SbCl₃ binds at X–H and loses Cl as HCl, changing the surface", "Core levels after a step on Si(100)-(2×1), with one H on each dimer atom: MCl₃ binds at Si–H and loses Cl as HCl, changing the central atom M", "Core levels after a step on Si(100)-(2×1), with one H on each dimer atom: SbL₃ binds at Si–H and loses L as HL, changing the ligand L"], "slab": "The slab was cut from the bulk crystal, with 7 atomic layers and an H-capped back. The lowest 2 layers and their H are held. Here its cell has 56 Si, 23 H, Sb and 2 Cl in all, on 1.18 nm², which makes 0.85 of the added species per nm². This is the flat monohydride, whereas a wafer that was last cleaned in HF is rougher and richer in H.", "definition": "A binding energy is the energy that takes one electron out of that atom's core shell, with the other electrons relaxed and the nuclei held, as in the main line of an X-ray photoelectron spectrum (XPS). It counts from the clean face's vacuum level, with the substrate's own lines held where they are on the clean face, as spectra are aligned in practice. A measured spectrum counts from the sample's Fermi level, and so lies several eV lower, so it's the distances between the lines here, the substrate's included, that compare with one. A shift is this line less the other, so that a positive one is a higher binding energy. Its initial-state part is the change in the depth of the shell's Kohn–Sham level without a hole, and its final-state part is the rest, which is negative where the hole is better screened. Satellites, multiplets and vibrations are left out.", "method": "Plane-wave PAW DFT in VASP 6.6.1, in r²SCAN, HSE06 and PBEsol, all on that one structure, with a cutoff of 450 eV, real-space projectors, Gaussian smearing of 0.05 eV, a shifted 2×2 mesh, and the Coulomb kernel cut off across the vacuum. The PAW files are Si_GW, H, Sb_d_GW and Cl_GW. Each energy is the difference of two self-consistent total energies, with and without the hole (ΔSCF). The hole is spherical and has no spin, and the rest of the core is frozen. The runs have no spin. The electron leaves the slab. Our own classical correction turns the thin slab, with a hole in every cell, into a thick solid with one hole. It treats the hole as a charge in a layered dielectric (after Komsa and Pasquarello, Phys. Rev. Lett. 110, 095505, 2013), whose permittivity is the slab's own answer to a field in r²SCAN. With a hole the bands' fillings are held, with few or no empty bands, so VASP's warnings of too few bands and of their order are expected. The energy is minimised until a step gains under 3 meV, or for at most 16 steps (twice, if those still gain over 30), in PBEsol from the ground state's orbitals, and then in each other functional from the last one's. That aims at the state which grows out of the ground state, though where the hole pulls an empty level down, electrons can drift into it. HSE06 took one point of that mesh, plus r²SCAN's change from there to the whole mesh. Charges are Bader's, from critic2, and count the hole's own. They're only a rough guide to a shift, since a hole makes its atom's basin swell, and the border between two atoms of one element moves easily. So a species' gain of Bader electrons overstates what the hole draws from the slab, most of all where its atom is bonded to the surface. A bond here is a distance within about 0.4 Å of the sum of two covalent radii.", "scale": "The calculation gives only differences, so each functional is made to match one measured line of each element, which no shift depends on: Sb 3d5/2 at 528.2 eV from the Fermi level in antimony (as given by the X-Ray Data Booklet), with HSE06 made to match r²SCAN on SbH3 gas instead; Cl 2p3/2 at 207.39 eV in HCl gas (as given by Beach, 1985); Si 2p3/2 at 107.1 eV in SiH4 gas (our estimate from the 107.3 eV that Ozaki et al., 2016 give for Si 2p, which we take for the doublet's centre). ", "known_errors": "Our lab check was on bare and ended faces of Si, Ge, diamond and SiC, small organic molecules on Si and Ge, and bare III–V faces. r²SCAN missed 31 measured shifts between two lines of one element in one sample by 0.12 eV on average, or 25% of their mean size (HSE06 by 0.12 eV and PBEsol by 0.14 eV), and by 0.6 at most, and had the right sign in 24 of the 25 of 0.2 eV or more. It missed 6 distances between lines of unlike elements by 0.17 eV on average, or 0.06% (HSE06 by 0.16 eV and PBEsol by 0.24 eV), and by 0.3 at most. In a change of those from one species or surface to another it missed by 0.23 eV, or 25% of the changes' mean size. That met our own marks. It had no case like this one, with such a species on this sort of substrate, so these values' errors may be larger. The scale of Sb is set in a metallic crystal, and carries over to other materials less well. On such scales r²SCAN's binding energies of gases were off from measurements by -0.1 to +0.1 eV for Sn, -1.2 to -0.3 eV for Ti, -1.1 to -0.3 eV for Cr, +0.3 to +0.4 eV for Fe and +0.2 to +0.9 eV for Co (at most 0.3%), and no other element was tested. A distance between such a line and another element's has that error too, and shifts between like compounds should be surer. On the molecules by which we chose the PAW files, r²SCAN's shifts differed on average from those of all-electron PySCF, whose whole core relaxes, by 0.01 eV for Sb (0%; 3 molecules; 0.03 eV in the final-state part alone), 0.09 eV for Cl (3%; 7 molecules; 0.03 eV in the final-state part alone) and 0.18 eV for Si (7%; 6 molecules; 0.11 eV in the final-state part alone). In tests on a few insulators and semiconductors, a line moved by 0.03 eV on average and 0.16 at most with the holes twice as far apart, at the same coverage (21 holes, in PBEsol); by 0.03 eV on average and 0.10 at most with a thicker slab (9 holes, in PBEsol); by 0.01 eV on average and 0.08 at most with a finer k-mesh (15 holes, in PBEsol); by 0.03 eV on average and 0.13 at most with a cutoff of 600 eV and exact projectors (9 holes, in r²SCAN). No shift of a surface species from a free molecule was checked against measurements, and such a one also has the error of the face's vacuum level. The lines are for this coverage, and include the field of the species in the other cells. In three PBEsol tests outside metals, a quarter of the coverage moved a line by 0.14 to 0.37 eV, or 14 to 27% of the species' change to the vacuum level. A line also depends on its structure: bonds 0.02 Å shorter moved one molecule's Hf 4f by 0.22 eV.", "substrate": {"about": "Its own lines are of a hole on one atom near the clean slab's middle, which is only 4 Å under its outermost atoms, moved by their initial-state shifts to the mean of that element's atoms there.", "binding_energy_eV": {"Si 2p3/2": {"r²SCAN": 103.85, "HSE06": 103.91, "PBEsol": 103.99}}, "standard_deviation_of_those_atoms'_levels_in_r²SCAN_eV": {"Si": 0.17}, "electronic_permittivity_in_the_slab's_middle_in_r²SCAN": 11.5, "change_of_the_vacuum_level_from_the_clean_face's_in_r²SCAN_eV": -0.03}, "lines": [{"line": "Sb 3d5/2", "atom": "Sb1", "which_is": "Sb in Cl2Sb, bonded to 2 Cl, and to Si of the surface", "atoms_like_it_with_itself": 1, "bond_lengths_ang": {"Cl": [2.37, 2.38], "surface Si": [2.63]}, "height_over_the_clean_face's_outermost_heavy_atom_ang": 2.4, "doubt": "Its energy was slow to settle, probably as electrons drifted into a level that the hole pulls down. So every functional's value may include some or all of that transfer, and a measured line may be split, or lie higher. ", "binding_energy_eV": {"r²SCAN": 534.63, "HSE06": 534.7, "PBEsol": 534.57}, "in_r²SCAN": {"bader_charge_without_and_with_the_hole_e": [0.99, 0.99], "species'_gain_of_bader_electrons_with_the_hole": 0.64, "correction_for_the_hole's_images_already_included_eV": 2.65}}, {"line": "Cl 2p3/2", "atom": "Cl2", "which_is": "Cl in Cl2Sb, bonded to Sb", "atoms_like_it_with_itself": 2, "bond_lengths_ang": {"Sb": [2.37]}, "height_over_the_clean_face's_outermost_heavy_atom_ang": 2.0, "doubt": "Its energy was slow to settle, probably as electrons drifted into a level that the hole pulls down. So every functional's value may include some or all of that transfer, and a measured line may be split, or lie higher. ", "binding_energy_eV": {"r²SCAN": 203.67, "HSE06": 203.64, "PBEsol": 203.72}, "in_r²SCAN": {"bader_charge_without_and_with_the_hole_e": [-0.56, 0.06], "species'_gain_of_bader_electrons_with_the_hole": 0.32, "correction_for_the_hole's_images_already_included_eV": 2.71}}, {"line": "Si 2p3/2", "atom": "Si3", "which_is": "surface Si bonded to 3 Si, and to Sb of the species", "atoms_like_it_with_itself": 1, "bond_lengths_ang": {"Si": [2.35, 2.35, 2.41], "species Sb": [2.63]}, "height_over_the_clean_face's_outermost_heavy_atom_ang": 0.0, "doubt": "Its energy was slow to settle, probably as electrons drifted into a level that the hole pulls down. So every functional's value may include some or all of that transfer, and a measured line may be split, or lie higher. ", "binding_energy_eV": {"r²SCAN": 104.09, "HSE06": 104.18, "PBEsol": 104.26}, "shifts": [{"from": "the substrate's own line", "eV": {"r²SCAN": 0.24, "HSE06": 0.27, "PBEsol": 0.27}, "initial-state_part_in_r²SCAN_eV": 0.21, "final-state_part_in_r²SCAN_eV": 0.03}], "in_r²SCAN": {"bader_charge_without_and_with_the_hole_e": [-0.15, -1.26], "correction_for_the_hole's_images_already_included_eV": 2.48}}], "agreement_of_the_functionals": {"shifts_whose_sign_they_agree_on": 1, "shifts_whose_sign_they_disagree_on": 0, "their_mean_span": "0.03 eV, or 12% of the shifts' mean size"}, "clean_face's_top_atoms'_binding_energies_in_r²SCAN_eV": ["Si bonded to H and 3 Si, 0.0 Å deep: 104.12", "Si bonded to 4 Si, 1.2 Å deep: 103.87"], "structure": {"about": "In Å, with z along the outward normal. The atoms with lines are numbered, and the rest of the species and the slab's nearest atoms follow.", "cell_ang": [[10.872, 0.0, 0.0], [0.0, 10.872, 0.0], [0.0, 0.0, 22.0]], "atoms": ["Sb1 0.00 0.00 0.00", "Cl2 0.17 2.34 -0.37", "Si3 0.69 -0.67 -2.45", "Cl -2.34 -0.15 -0.39", "Si -1.12 -1.61 -3.62", "Si 1.62 1.14 -3.62", "Si 2.39 -2.38 -2.42", "H -2.42 -3.08 -1.01", "H 3.09 2.44 -1.01", "H -2.74 2.77 -0.98", "H -5.41 -0.04 -1.01", "H 0.06 5.42 -1.01", "H 2.75 -2.73 -1.01", "Si 2.89 -0.16 -5.12", "Si 0.17 -2.88 -5.12"]}, "run_times": ["the ground state of a slab in VASP, in PBEsol and then r²SCAN, with its answer to a field (82 atoms): 1,176 s on 16 vCPUs (AMD EPYC).", "the ground state of a slab in VASP, in PBEsol and then r²SCAN and then HSE06 (82 atoms): 1,418 s on 16 vCPUs (AMD EPYC).", "a core hole of a slab in VASP, in PBEsol and then r²SCAN, 3 runs (82 atoms): 260 to 606 s each on 16 vCPUs (AMD EPYC).", "a core hole of a slab in VASP, in PBEsol and then r²SCAN and then HSE06, 3 runs (82 atoms): 418 to 629 s each on 16 vCPUs (AMD EPYC, Intel Xeon)."]}